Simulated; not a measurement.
{"formula": "Sc2UO6", "space_group": "P4_2/mnm", "property": "refractive index and optical absorption", "method": {"name": "r²SCAN by independent particles, moved to HSE06's gap, without excitons, local fields, phonons or spin–orbit coupling", "program": "dft", "known_error": "In our tests on 54 crystals with direct gaps over 1.2 eV, it missed the refractive index measured below the gap by 3% on average, while Abbe numbers were about a quarter too high, and absorption near the edge was often only half the measured."}, "notes": ["The onsets share the error of HSE06's gap. In our three tests on gaps that end in an empty f level, HSE06 without spin–orbit coupling lay 0 to 1.1 eV above the measured optical gap.", "Coordinates of k are in the reciprocal axes of the conventional cell.", "The remaining notes are on the crystal's structure and ground state.", "Where empty 5f levels set the gap, that in r²SCAN can be far narrower than a hybrid functional's, and we haven't tested it against measurement.", "With spin–orbit coupling a gap in r²SCAN is usually too narrow, so it needn't be nearer the real one than the gap without."], "caution": "Some of these results are doubtful; see the notes after them.", "structure": {"cell": {"a": 4.857, "c": 9.815}, "sites": [["Sc", "4e", 0, 0, 0.3348], ["U", "2a", 0, 0, 0], ["O", "4f", 0.3048, 0.3048, 0], ["O", "8j", 0.3092, 0.3092, 0.3356]], "relaxed_in": "r²SCAN", "starting_structure": "a calculated one from the Alexandria database"}, "values": {"refractive_index_at_long_wavelengths": 2.1, "electronic_permittivity": 4.43, "refractive_index_at_589_nm": 2.16, "refractive_index_at_589_nm_by_polarisation": {"across c": 2.12, "along c": 2.25}, "birefringence_at_long_wavelengths": 0.123, "birefringence_at_589_nm": 0.129, "abbe_number": 27, "onset_of_direct_absorption_at_1_per_μm_eV": 3.87, "onset_above_band_gap_eV": 0.12, "onset_of_direct_absorption_at_10_per_μm_eV": 4.86, "direct_absorption_at_589_nm_per_μm": 0, "efficiency_of_an_ideal_solar_cell_0.5_μm_thick_by_direct_absorption_percent": 0.1}, "ground_state": {"method": "r²SCAN", "program": "dft", "energy_above_hull_meV_per_atom": 0, "magnetic_order": "none"}, "notes_on_the_results": {"notes": ["Every transition is moved up by 1.59 eV, which makes the least direct gap 3.85 eV, as in HSE06. The band gap in HSE06 is 3.76 eV, and without phonons nothing is absorbed between the two.", "The transition across r²SCAN's least direct gap, at a point near k = (0.13, 0.13, 0), is weak: its Kane energy 2|p|²/m is 0.03 eV, as a mean over polarisations (0.04 across c and 0.00 along c). That is summed over the 2 transitions within about 0.03 eV of the lowest. No transition at that point up to 3.0 eV higher has a mean Kane energy of 1 eV.", "Some polarisation reaches 1 per μm at 3.86 eV, and at 4.33 eV all of them do, a spread of 0.47 eV. By axis, it is first reached at 3.86 eV across c and 4.33 eV along c. In between, the strongest absorption falls back to 1.2 per μm, at 4.22 eV.", "Up to 11 eV, the mean ε₂, smoothed by 0.1 eV, has peaks of 3.6 at 5.2 eV, 4.4 at 6.2 eV, 5.5 at 7.6 eV and 6.3 at 8.2 eV.", "With an empty 5f shell, the real absorption can begin far under HSE06's gap. UO₃'s begins about 1 eV under it (Wei et al., Chem. Sci. 16, 6744, 2025), and uranyl salts absorb from 2.5 eV (Skrodzki et al., Sci. Rep. 8, 11629, 2018), though our HSE06 gives UO₂F₂ a gap of 5.0 eV. If p, d or f levels of uranium form a band edge, spin–orbit coupling mixes them, which can brighten a weak or forbidden transition, though not one that parity forbids, and can shrink the spread between polarisations. r²SCAN misplaces the f levels of uranium, so the transitions from or to them are unreliable.", "Spin–orbit coupling, which is left out, narrows the least direct gap by 0.22 eV, and may move the onsets by as much."]}, "run_times": {"this_property": ["HSE06 single point with band energies (18 atoms, 75 k-points, bands at 8 k-points): 2.5 min on 16 vCPUs (Intel Xeon).", "r²SCAN single point with independent-particle optics (18 atoms, 64 k-points, 168 bands, k·p interpolation between the k-points): 89 s on 4 vCPUs (AMD EPYC).", "r²SCAN single point with independent-particle optics (18 atoms, 64 k-points, 1 k-point for the optics, 70 empty bands): 21 s on 4 vCPUs (Intel Xeon).", "Together these used 47 vCPU-minutes."]}}